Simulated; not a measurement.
{"formula": "C13H16N2O6S", "space_group": "P1", "property": "spin–orbit splittings at the band edges", "method": {"name": "r²SCAN with spin–orbit coupling", "program": "dft", "known_error": "In our tests on 11 semiconductors with no atom heavier than tellurium, r²SCAN's split-off energies were typically 5% under the measured ones (in Carrier and Wei, arXiv:cond-mat/0403409), while its gaps are usually too narrow, and its spin splittings have had only one test against measurement (Sakano et al., arXiv:1205.3005)."}, "notes": ["The bands, and so the gap, were made self-consistent with spin–orbit coupling, with no atom moved.", "Coordinates of k are in the reciprocal axes of the conventional cell.", "The remaining notes are on the crystal's structure and ground state.", "In a crystal of molecules, the gap in r²SCAN+rVV10 was typically 35 to 45% narrower than by G₀W₀ in our tests."], "caution": "The crystal's structure or ground state is in some doubt; see the notes after the results.", "structure": {"cell": {"a": 7.259, "b": 10, "c": 10.28, "alpha": 74.97, "beta": 73.2, "gamma": 79.38}, "sites": [["C", "1a", 0, 0, 0], ["C", "1a", 0.0041, 0.1153, 0.0525], ["C", "1a", 0.0048, 0.4269, 0.3136], ["C", "1a", 0.0939, 0.2635, 0.701], ["C", "1a", 0.1154, 0.4999, 0.7889], ["C", "1a", 0.0469, 0.6509, 0.1366], ["C", "1a", 0.0799, 0.5657, 0.2769], ["C", "1a", 0.2591, 0.276, 0.7365], ["C", "1a", 0.2705, 0.3947, 0.7785], ["C", "1a", 0.2965, 0.5702, 0.2662], ["C", "1a", 0.3439, 0.543, 0.4062], ["C", "1a", 0.3165, 0.7225, 0.1897], ["C", "1a", 0.3755, 0.9736, 0.486], ["C", "1a", 0.4292, 0.4723, 0.1775], ["C", "1a", 0.5572, 0.7578, 0.5989], ["C", "1a", 0.5758, 0.8989, 0.4945], ["C", "1a", 0.6739, 0.0927, -0.0179], ["C", "1a", 0.6857, 0.9718, 0.561], ["C", "1a", 0.6849, 0.2093, 0.0273], ["C", "1a", 0.6969, 0.8812, 0.3499], ["C", "1a", 0.7789, 0.0957, 0.4664], ["C", "1a", 0.8335, 0.8561, 0.6134], ["C", "1a", 0.8313, 0.9902, 0.966], ["C", "1a", 0.8509, 0.2211, 0.0627], ["C", "1a", 0.9432, 0.3712, 0.7061], ["C", "1a", 0.9488, 0.4899, 0.7526], ["H", "1a", -0.0079, 0.6184, 0.3602], ["H", "1a", 0.0809, 0.1735, 0.6658], ["H", "1a", 0.0415, 0.2353, 0.4023], ["H", "1a", 0.1214, 0.5895, 0.8277], ["H", "1a", 0.0691, 0.5849, 0.0626], ["H", "1a", 0.2495, 0.6121, 0.4715], ["H", "1a", 0.2597, 0.7913, 0.2629], ["H", "1a", 0.329, 0.4354, 0.4624], ["H", "1a", 0.286, 0.9848, 0.5891], ["H", "1a", 0.3792, 0.1938, 0.7306], ["H", "1a", 0.3018, 0.914, 0.4453], ["H", "1a", 0.3985, 0.4061, 0.8063], ["H", "1a", 0.3942, 0.4883, 0.0778], ["H", "1a", 0.3847, 0.0763, 0.4161], ["H", "1a", 0.4174, 0.364, 0.2322], ["H", "1a", 0.427, 0.7644, 0.6839], ["H", "1a", 0.4942, 0.5594, 0.3907], ["H", "1a", 0.4655, 0.7402, 0.1339], ["H", "1a", 0.545, 0.081, 0.9555], ["H", "1a", 0.5525, 0.6748, 0.5497], ["H", "1a", 0.5792, 0.4924, 0.1556], ["H", "1a", 0.5643, 0.2907, 0.0355], ["H", "1a", 0.581, 0.0071, 0.6498], ["H", "1a", 0.6309, 0.8145, 0.3115], ["H", "1a", 0.7028, 0.9818, 0.2759], ["H", "1a", 0.734, 0.2803, 0.3632], ["H", "1a", 0.8734, 0.873, 0.7017], ["H", "1a", 0.8253, 0.9027, 0.9242], ["H", "1a", 0.8456, 0.8347, 0.35], ["H", "1a", 0.8631, 0.3097, 0.1006], ["H", "1a", 0.9659, 0.8458, 0.5305], ["H", "1a", 0.9013, 0.7072, 0.1462], ["O", "1a", 0.0971, 0.3256, 0.3886], ["O", "1a", 0.1497, 0.817, 0.8547], ["O", "1a", 0.2057, 0.2463, 0.0911], ["O", "1a", 0.2441, 0.0222, 0.1662], ["O", "1a", 0.3777, 0.9315, 0.9169], ["O", "1a", 0.5739, 0.5435, 0.8344], ["O", "1a", 0.6592, 0.2002, 0.4199], ["O", "1a", 0.7316, 0.2395, 0.6824], ["O", "1a", 0.7195, 0.4575, 0.5768], ["O", "1a", 0.7851, 0.6771, 0.8925], ["O", "1a", 0.8623, 0.413, 0.2785], ["O", "1a", 0.9557, 0.0972, 0.4356], ["N", "1a", 0.1646, 0.1288, 0.1057], ["N", "1a", 0.1968, 0.7462, 0.0907], ["N", "1a", 0.7324, 0.7313, 0.6527], ["N", "1a", 0.7845, 0.3556, 0.653], ["S", "1a", 0.1996, 0.8706, 0.9556], ["S", "1a", 0.7428, 0.6154, 0.7942]], "relaxed_in": "r²SCAN+rVV10", "starting_structure": "a measured one from the Crystallography Open Database"}, "values": {"r²SCAN_gap_without_the_coupling_eV": 2.46, "r²SCAN_gap_with_the_coupling_eV": 2.46, "valence_top_at": "near k = (0.04, 0.33, −0.17)", "conduction_bottom_at": "zone-boundary point k = (0, 0.5, 0.5)", "valence_spin_splitting_meV": 0, "valence_spin_splitting_coefficient_α_eV_Å": "under 0.05", "conduction_spin_splitting_meV": 0, "conduction_spin_splitting_coefficient_α_eV_Å": "under 0.05"}, "ground_state": {"method": "r²SCAN+rVV10", "program": "dft", "energy_above_hull_meV_per_atom": 300, "magnetic_order": "none"}, "notes_on_the_results": {"notes": ["Without the coupling, neither edge is a threefold level that lies clear of the other bands, so no split-off energy is given.", "Spins at the valence edge: the band's two branches lie within 1 meV of each other. Near the zone-boundary point k = (0, 0.5, 0) they have no splitting that is linear in k, or one with a coefficient under 0.05 eV Å.", "Spins at the conduction edge: the band's two branches lie within 1 meV of each other. Near the zone-boundary point k = (0, 0.5, 0.5) they have no splitting that is linear in k, or one with a coefficient under 0.05 eV Å.", "The remaining notes are on the crystal's structure and ground state.", "The crystal's relaxation moved far from the starting structure.", "Its volume ends 6% smaller than in the measured structure from which it began. The calculation leaves out thermal and zero-point expansion."]}, "run_times": {"this_property": ["r²SCAN single point, 2 runs (76 atoms): 25 s (18 k-points) and 70 s (60 k-points) on 16 vCPUs (Intel Xeon).", "r²SCAN single point with band energies, 2 runs (76 atoms, 18 k-points): 32 s (bands at 24 k-points) and 86 s (bands at 65 k-points) on 16 vCPUs (Intel Xeon).", "r²SCAN+SOC single point with band energies (76 atoms, 18 k-points, with a search for the band edges over many further k-points): 6.0 min on 16 vCPUs (Intel Xeon).", "Together these used 2.5 vCPU-hours."]}}